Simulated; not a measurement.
{"material": "amorphous Si₀.₆Ba₀.₄O₁.₆ on Si₃Ge", "family": "amorphous insulators on silicon, germanium and other cubic channels", "design": {"channel": "Si3Ge", "host": "Si", "guest": "Ba", "share": 0.4, "nitrogen": 0}, "what": "one cell of amorphous Si₀.₆Ba₀.₄O₁.₆", "formula": "Ba16O64Si24", "method": "Quenched from the melt with the learned potential PET-MAD, which also gave the vibrations, and relaxed with its cell in r²SCAN (our DFT code). The gap with vibrations is from one snapshot, so its difference from the gap at rest is noisy. A gap is at Γ. It passes over one filled level for every 20 anions, and up to as many empty ones that are spread over fewer than ten atoms. The optical permittivity is from r²SCAN in VASP.", "check_against_measurements": {"summary": "This method failed its check, against internal photoemission from one group on 12 channels and photoemission from seven groups on silicon. Between channels, a change in the insulator's conduction edge over the channel's valence edge was 0.68 eV off (root mean square), where 0.5 was allowed and predicting no change gives 0.70. A change of insulator was 0.69 eV off for electrons, against 0.64, and 0.87 for holes, against 0.92. Without silica, both were about twice as far off as predicting no change. Against internal photoemission, the conduction edges of insulators other than silica lay 0.5 eV too low on silicon, on average, and 0.5 eV too high on germanium. Barriers for holes were 0.7 eV too high on average, and Al₂O₃'s and HfO₂'s on silicon 0.9 to 2.3 eV too high. Nine of the alloy channels weren't compared, SiGe among them. The channel's gap, which the barrier for electrons subtracts, is unchecked, as are the density, the permittivity and the bonds.", "properties": {}}, "caveats": ["By our own rule, a cell is partly crystallised if its cations' strongest Bragg peak is over half a perfect crystal's. Glassy ones have 0.15 to 0.4 of it, and some lie between.", "The hybrid's gaps of these glasses can miss those of real films by about 2 eV either way. Silica's is 9.9 eV against a measured 8.9 (Afanas'ev and Stesmans, 2000)."], "quench_ps": 13.8, "partly_crystallised": false, "density_g_cm3": 3.738, "optical_permittivity_zz": 2.596, "gap_ev": {"r2scan": 4.684, "hse06": 5.701, "dielectric_dependent_pbe0": 7.718, "dielectric_dependent_pbe0_with_vibrations": 7.597}, "cations": {"Ba": {"anions_around": 6.188, "median_bond_angstrom": 2.754}, "Si": {"anions_around": 4.0, "median_bond_angstrom": 1.637}}, "largest_force_left_ev_angstrom": 0.29, "structure_from_learned_potential": {"lattice_angstrom": [[12.045, 0.0, 0.0], [0.0, 12.045, 0.0], [0.0, 0.0, 12.045]], "sites_fractional": [["Ba", 0.49, 0.2623, 0.5525], ["Ba", 0.1529, 0.0875, 0.3236], ["O", 0.3504, 0.5437, 0.4732], ["Si", 0.8157, 0.8266, 0.9084], ["O", 0.7079, 0.2755, 0.6035], ["O", 0.0565, 0.2102, 0.1105], ["O", 0.703, 0.3992, 0.1666], ["Si", 0.1868, 0.6901, 0.0279], ["O", 0.4677, 0.5882, 0.797], ["Si", 0.0605, 0.8076, 0.2238], ["Ba", 0.528, 0.6882, 0.9819], ["O", 0.4832, 0.8748, 0.4759], ["Si", 0.6814, 0.3835, 0.8331], ["Si", 0.3933, 0.0271, 0.6708], ["Ba", 0.8821, 0.934, 0.4141], ["Ba", 0.6402, 0.1629, 0.2496], ["O", 0.5249, 0.757, 0.2139], ["O", 0.1233, 0.7605, 0.3381], ["O", 0.1297, 0.5725, 0.0607], ["O", 0.8639, 0.4232, 0.5984], ["O", 0.5658, 0.3893, 0.7584], ["Ba", 0.5931, 0.5541, 0.3302], ["Si", 0.3349, 0.4277, 0.3883], ["O", 0.379, 0.4325, 0.6669], ["Si", 0.2898, 0.4757, 0.5764], ["O", 0.5318, 0.0143, 0.6751], ["O", 0.8925, 0.9271, 0.8684], ["Si", 0.3922, 0.9666, 0.4311], ["Si", 0.7635, 0.3713, 0.5224], ["O", 0.3814, 0.3902, 0.878], ["O", 0.3682, 0.1427, 0.7323], ["O", 0.8829, 0.7684, 0.0163], ["O", 0.6226, 0.093, 0.4852], ["O", 0.6502, 0.9392, 0.1704], ["Si", 0.9644, 0.3433, 0.6456], ["O", 0.5206, 0.2886, 0.1173], ["Si", 0.6392, 0.8182, 0.2301], ["Si", 0.853, 0.6997, 0.126], ["O", 0.7407, 0.0752, 0.6772], ["O", 0.3211, 0.6888, 0.0399], ["O", 0.7719, 0.4727, 0.8051], ["O", 0.6851, 0.8972, 0.5657], ["Si", 0.7706, 0.2038, 0.6982], ["Si", 0.591, 0.3966, 0.0858], ["O", 0.6637, 0.0899, 0.019], ["O", 0.6701, 0.4565, 0.496], ["O", 0.2505, 0.2416, 0.0035], ["Si", 0.0971, 0.6377, 0.5976], ["O", 0.5277, 0.512, 0.1033], ["O", 0.4543, 0.3746, 0.371], ["O", 0.6982, 0.8715, 0.9665], ["O", 0.1024, 0.1012, 0.9248], ["O", 0.0212, 0.3015, 0.5282], ["Ba", 0.7835, 0.6276, 0.6449], ["O", 0.1997, 0.5495, 0.64], ["Ba", 0.0995, 0.8871, 0.7876], ["Si", 0.6081, 0.8227, 0.48], ["O", 0.7876, 0.7285, 0.8251], ["O", 0.8518, 0.1779, 0.1842], ["O", 0.1464, 0.7877, 0.123], ["Si", 0.8207, 0.4667, 0.1772], ["O", 0.2798, 0.888, 0.4138], ["O", 0.2659, 0.3661, 0.4979], ["Ba", 0.2055, 0.2671, 0.798], ["O", 0.3687, 0.0523, 0.5348], ["O", 0.4964, 0.9435, 0.0079], ["O", 0.7388, 0.7382, 0.1844], ["O", 0.2153, 0.0588, 0.123], ["O", 0.6389, 0.3817, 0.9602], ["Ba", 0.3966, 0.7243, 0.6407], ["Si", 0.949, 0.2475, 0.4259], ["Si", 0.1619, 0.8281, 0.4519], ["Si", 0.6418, 0.0244, 0.5961], ["O", 0.0761, 0.9187, 0.4918], ["O", 0.6, 0.6986, 0.5211], ["O", 0.0264, 0.684, 0.6994], ["O", 0.4147, 0.0285, 0.3185], ["O", 0.1413, 0.7317, 0.9095], ["O", 0.0106, 0.2868, 0.3092], ["O", 0.8358, 0.5704, 0.0864], ["O", 0.9554, 0.7185, 0.2129], ["O", 0.9224, 0.3836, 0.1386], ["Ba", 0.8771, 0.1136, 0.9639], ["Ba", 0.9806, 0.5702, 0.8836], ["Ba", 0.3487, 0.8893, 0.1528], ["Si", 0.9552, 0.259, 0.1847], ["O", 0.7237, 0.2499, 0.8166], ["O", 0.2555, 0.4471, 0.2871], ["O", 0.1864, 0.7371, 0.5498], ["O", 0.6724, 0.8388, 0.3611], ["O", 0.9028, 0.2276, 0.6946], ["O", 0.9538, 0.1175, 0.4283], ["Ba", 0.0551, 0.529, 0.3068], ["Ba", 0.4704, 0.1755, 0.9387], ["O", 0.0257, 0.5869, 0.5009], ["O", 0.8296, 0.5184, 0.2966], ["Ba", 0.3101, 0.4435, 0.0804], ["Si", 0.6249, 0.9644, 0.034], ["Si", 0.4483, 0.4575, 0.7859], ["Si", 0.1614, 0.1463, 0.0379], ["O", 0.3308, 0.9167, 0.7074], ["O", 0.823, 0.2996, 0.4234], ["O", 0.0407, 0.394, 0.7378], ["O", 0.0193, 0.93, 0.2457]]}, "structure_after_r2scan": {"lattice_angstrom": [[11.657, -0.214, 0.188], [-0.214, 12.273, -0.297], [0.188, -0.297, 12.111]], "sites_fractional": [["Ba", 0.481, 0.2527, 0.5509], ["Ba", 0.173, 0.105, 0.29], ["O", 0.3829, 0.5185, 0.437], ["Si", 0.8207, 0.8132, 0.906], ["O", 0.697, 0.2851, 0.6119], ["O", 0.0602, 0.2063, 0.1066], ["O", 0.6968, 0.3946, 0.1837], ["Si", 0.191, 0.6966, 0.0346], ["O", 0.5137, 0.5947, 0.7995], ["Si", 0.0613, 0.7982, 0.245], ["Ba", 0.5468, 0.6473, 0.0123], ["O", 0.4741, 0.8745, 0.4654], ["Si", 0.6828, 0.3826, 0.846], ["Si", 0.3853, 0.0383, 0.6749], ["Ba", 0.8954, 0.9413, 0.435], ["Ba", 0.6206, 0.1546, 0.2632], ["O", 0.5108, 0.7566, 0.2191], ["O", 0.085, 0.7605, 0.3717], ["O", 0.1174, 0.5839, 0.0211], ["O", 0.8531, 0.4373, 0.5829], ["O", 0.5561, 0.3799, 0.7901], ["Ba", 0.5891, 0.554, 0.3312], ["Si", 0.3331, 0.3936, 0.3787], ["O", 0.436, 0.4561, 0.643], ["Si", 0.3356, 0.4864, 0.5615], ["O", 0.5283, 0.0296, 0.6758], ["O", 0.8883, 0.9267, 0.8934], ["Si", 0.3827, 0.9633, 0.4305], ["Si", 0.7528, 0.3657, 0.5165], ["O", 0.3457, 0.443, 0.8503], ["O", 0.3629, 0.1599, 0.726], ["O", 0.8764, 0.7478, 0.01], ["O", 0.6229, 0.0968, 0.4832], ["O", 0.6338, 0.9277, 0.1444], ["Si", 0.9623, 0.3705, 0.6275], ["O", 0.5347, 0.256, 0.0994], ["Si", 0.6297, 0.8225, 0.2227], ["Si", 0.8476, 0.6932, 0.1258], ["O", 0.7476, 0.0878, 0.6675], ["O", 0.329, 0.6732, 0.0328], ["O", 0.77, 0.4733, 0.8043], ["O", 0.6788, 0.9079, 0.558], ["Si", 0.7716, 0.2172, 0.6933], ["Si", 0.5901, 0.3761, 0.095], ["O", 0.648, 0.0515, 0.9751], ["O", 0.6507, 0.4339, 0.4814], ["O", 0.2459, 0.2569, 0.9791], ["Si", 0.1461, 0.6502, 0.618], ["O", 0.5065, 0.4762, 0.1223], ["O", 0.436, 0.314, 0.3534], ["O", 0.6859, 0.8305, 0.95], ["O", 0.0909, 0.1137, 0.9057], ["O", 0.0233, 0.33, 0.5082], ["Ba", 0.7079, 0.6144, 0.661], ["O", 0.2557, 0.5673, 0.6316], ["Ba", 0.0895, 0.9135, 0.7926], ["Si", 0.6047, 0.8328, 0.465], ["O", 0.8256, 0.729, 0.8017], ["O", 0.8426, 0.1749, 0.1754], ["O", 0.1646, 0.7496, 0.1662], ["Si", 0.8237, 0.4588, 0.1824], ["O", 0.2586, 0.8989, 0.4042], ["O", 0.2784, 0.3692, 0.5111], ["Ba", 0.1971, 0.2881, 0.7783], ["O", 0.3583, 0.0434, 0.5408], ["O", 0.4788, 0.899, 0.9828], ["O", 0.7253, 0.7337, 0.1781], ["O", 0.2349, 0.0726, 0.08], ["O", 0.66, 0.3952, 0.9778], ["Ba", 0.342, 0.7491, 0.8091], ["Si", 0.9535, 0.2498, 0.4184], ["Si", 0.1555, 0.8309, 0.4719], ["Si", 0.6406, 0.0335, 0.5922], ["O", 0.0702, 0.9055, 0.5439], ["O", 0.6183, 0.7084, 0.4868], ["O", 0.1247, 0.7026, 0.7398], ["O", 0.4115, 0.0287, 0.3219], ["O", 0.1743, 0.7939, 0.9523], ["O", 0.004, 0.2901, 0.2986], ["O", 0.8275, 0.5623, 0.0982], ["O", 0.9447, 0.7245, 0.215], ["O", 0.92, 0.3754, 0.128], ["Ba", 0.8566, 0.1197, 0.9577], ["Ba", 0.974, 0.5788, 0.8598], ["Ba", 0.3441, 0.8871, 0.1494], ["Si", 0.9506, 0.2571, 0.1765], ["O", 0.7296, 0.2549, 0.8192], ["O", 0.2391, 0.4107, 0.2908], ["O", 0.2163, 0.7417, 0.5418], ["O", 0.6693, 0.8678, 0.3461], ["O", 0.9054, 0.2515, 0.6731], ["O", 0.9806, 0.1256, 0.4247], ["Ba", 0.0521, 0.5265, 0.3611], ["Ba", 0.4444, 0.1358, 0.9383], ["O", 0.0424, 0.5927, 0.555], ["O", 0.844, 0.5064, 0.3037], ["Ba", 0.2818, 0.4476, 0.0729], ["Si", 0.6107, 0.9313, 0.0063], ["Si", 0.458, 0.4732, 0.7795], ["Si", 0.1603, 0.1562, 0.014], ["O", 0.3213, 0.943, 0.7384], ["O", 0.8173, 0.2816, 0.4272], ["O", 0.0411, 0.4199, 0.7207], ["O", 0.0469, 0.9263, 0.2537]]}, "run_times": ["r²SCAN and HSE06 on the channel's crystal in our DFT code (8 atoms): 120 s on 16 vCPUs (Intel Xeon).", "melt, quench and vibrations of the glass with PET-MAD, 6 runs (104 atoms): 977 to 2,021 s each on 4 vCPUs (AMD EPYC, Intel Xeon).", "r²SCAN relaxation of the glass in our DFT code, 6 runs (104 atoms): 149 to 1,485 s each on 16 vCPUs (AMD EPYC, Intel Xeon).", "levels of the glass in our DFT code, once with HSE06 and twice with dielectric-dependent PBE0, 6 runs (104 atoms): 160 to 282 s each on 16 vCPUs (AMD EPYC).", "melt and quench of the insulator on the channel with PET-MAD, 10 runs (221 atoms): 828 to 1,440 s each on 16 vCPUs (AMD EPYC).", "r²SCAN relaxation of the stack in our DFT code, 10 runs (221 atoms): 149 to 398 s each on 16 vCPUs (AMD EPYC, Intel Xeon)."]}